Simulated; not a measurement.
{"step": "ring-C6* → chain-C6*", "abbreviations": {"ring-C6": "a ring of bare carbon atoms, C6", "chain-C6": "a chain of bare carbon atoms, C6"}, "face": "PtSi(011)", "about": "Part of a survey of atoms and small clusters of C, B, Si and P, some with N or O, which a precursor or co-reactant might leave in the thermal atomic layer deposition of PtSi on itself. The slab was cut from the crystal at rev-vdW-DF2's lattice (a = 5.657, b = 3.626, c = 5.967 Å), and is 8.2 Å thick, with its lowest 50% of atoms held and Si outermost. In rev-vdW-DF2 it had the lowest surface energy of 37 endings of 9 low-index faces that aren't polar, each in its smallest cell, at chemical potentials midway between those of the film's equilibria with its two neighbouring solids. In rev-vdW-DF2's tests of this slab with Cl, CO and an adatom, a finer k-mesh than the energies' moved an energy of adsorption by up to 0.02 eV (1.4%), and more held layers by 0.11 eV (9.7%), where the percentages are of those energies' mean size.", "method": "Plane-wave PAW DFT in our DFT code. rev-vdW-DF2 made the structures and vibrations, from starts that learned potentials proposed, and r²SCAN+rVV10, optB88-vdW and RPBE are single points on those structures. optB88-vdW is close kin to rev-vdW-DF2, so their agreement shows little, and RPBE has no dispersion, so it binds large fragments too weakly. A star marks what is adsorbed. Each fragment is alone in its cell on a clean face, where a film that grows is crowded and rough. Energies are electronic, with no zero-point energy unless they say so. The slab is Pt48Si48, with its lowest 48 atoms held, in a cell of 1.58 nm² by 22.5 Å, with a dipole correction. Its k-mesh is 2×2 shifted for structures and 2×2 shifted for energies, which are extrapolated from a Gaussian smearing of 0.2 eV. Each energy had a search for lower electronic states. rev-vdW-DF2's also tested for a magnet, and the other methods have spin only where it found one. Wavenumbers are with the slab held still, so by the reduced mass the stretch of a bond to one of its atoms is too low, by up to about half where that atom is much the lighter. Reactants and products are each at their lowest found, and apart, from runs that aren't among those timed here. Atoms count as bonded within 1.22 times the sum of their covalent radii plus 0.1 Å, and hollows of different stacking aren't told apart.", "search": "The learned potential PET-MAD began 18 scans and 40 guesses with the bonds half made, and refined the lowest, which it also tried at 24 other places. Another learned potential climbed from 32 copies of the lowest tops. DFT tried 1 of the lowest paths, and a lower one may exist. Moves between sites and conformers are taken to be faster than the step. One calculator jumped between all these structures, which is the likely cause of any warning on its trajectory's energy.", "known_errors": ["Against 15 barriers of small molecules on Ru, Rh, Ir and NiAl, derived from measurements (three are those of functionals that match molecular beams, one of them RPBE), the mean absolute error was 0.41 eV (46% of the mean size) in rev-vdW-DF2, 0.50 (55%) in r²SCAN+rVV10, 0.35 (39%) in optB88-vdW and 0.16 (18%) in RPBE. On average rev-vdW-DF2 put the 7 from the gas 0.56 eV (77%) too low, the 5 splittings on the surface 0.29 eV (31%) too low and the 3 recombinations 0.28 eV (22%) too high. In rev-vdW-DF2, 29 differences between them of over 0.2 eV (0.87 on average) were 58% off, and 86% had the right sign. So rev-vdW-DF2 missed our pass mark (0.2 eV and 25%, with differences under 50% off and 85% right in sign). RPBE met it. Trends between faces are barely tested. No measured case had a halogen, a precursor or a large ligand, or was on Mo or a silicide.", "No measured case had B, Si, P, a bare cluster or a C–C scission, and the error in an energy of formation grows with each atom.", "A random 162 steps were searched again on PET-MAD alone, about three times as hard and from another seed. In rev-vdW-DF2 its top was over 0.1 eV lower (about 14% of a typical barrier) in 24, and that much higher in 11. Only 10 of the lower ones were converged saddles that lead to the products, and those were at most 0.5 eV lower.", "As a test of the program alone, VASP made r²SCAN+rVV10 single points on the same structures for 1099 steps of smaller fragments without spin. Its barriers differed from our DFT code's by a mean 0.004 eV (0.6% of their mean size), and by at most 0.03."], "outcome": "The top is a saddle that was converged on DFT's forces, with a negative curvature along its mode. DFT relaxations from its two sides gave the structures before and after it. Those could stop at 0.05 eV/Å, so either may be a shelf and no true minimum.", "top_above_the_reactants_eV": {"rev-vdW-DF2": 0.42, "r²SCAN+rVV10": 0.34, "optB88-vdW": 0.32, "RPBE": 0.46, "range": "0.14 eV, 36% of their mean size (0.10 eV without RPBE)"}, "reaction_energy_eV": {"rev-vdW-DF2": -0.94, "r²SCAN+rVV10": -1.16, "optB88-vdW": -1.18, "RPBE": -1.61, "range": "0.67 eV, 55% of their mean size (0.24 eV without RPBE)", "signs": "agree"}, "rates": {"about": "By transition-state theory, at kT/h over the highest in free energy of the top and the two sides, with no tunnelling, diffusion or count of equivalent paths. Where two fragments meet, a constant is per site, and is to be multiplied by both coverages. The adsorbate's atoms vibrate harmonically on a rigid slab, with imaginary modes and those under 50 cm⁻¹ raised to that, which understates the entropy of what is loosely bound.", "°C": [200, 300, 400], "forward": {"rev-vdW-DF2_zero_point_change_to_the_top_eV": -0.05, "rev-vdW-DF2_prefactor_over_the_top_at_300_°C_per_s": "7.6e+12", "log10_rate_constant_per_s": {"rev-vdW-DF2": [8.9, 9.6, 10.1], "r²SCAN+rVV10": [9.7, 10.3, 10.8], "optB88-vdW": [9.9, 10.5, 10.9], "RPBE": [8.5, 9.3, 9.9], "range": [1.4, 1.2, 1.0], "range_without_RPBE": [1.0, 0.9, 0.8]}}, "backward": {"rev-vdW-DF2_zero_point_change_to_the_top_eV": -0.04, "rev-vdW-DF2_prefactor_over_the_top_at_300_°C_per_s": "9.9e+10", "log10_rate_constant_per_s": {"rev-vdW-DF2": [-3.0, -0.6, 1.1], "r²SCAN+rVV10": [-4.5, -1.9, 0.0], "optB88-vdW": [-4.5, -1.8, 0.0], "RPBE": [-10.5, -6.8, -4.2], "range": [7.5, 6.2, 5.3], "range_without_RPBE": [1.5, 1.3, 1.1]}}}, "in_rev-vdW-DF2": {"apart": {"ring-C6*": "C to 1 Pt and 1 Si; C to 1 Si (×2); C to 1 Pt", "chain-C6*": "C to 1 Si (×2)"}, "along_the_path": {"before": {"eV_against_the_top_on_the_structures_mesh": -0.18, "parting_C5–C6_Å": 1.53, "bonded": "C to 1 Si (×3); C to 1 Pt and 1 Si"}, "top": {"eV_against_the_top_on_the_structures_mesh": 0.0, "parting_C5–C6_Å": 1.9, "bonded": "C to 1 Si (×3); C to 1 Pt and 1 Si"}, "after": {"eV_against_the_top_on_the_structures_mesh": -1.09, "parting_C5–C6_Å": 3.39, "bonded": "C to 1 Si (×3); C to 2 Pt and 1 Si"}}, "at_the_top": {"bonds_to_the_slab_Å": {"C2–Si(s)": [1.95], "C3–Si(s)": [1.95], "C5–Si(s)": [1.95], "C5–Pt(s)": [2.37], "C6–Si(s)": [1.88]}, "own_bonds_Å": {"C1–C2": 1.35, "C2–C3": 1.47, "C3–C4": 1.37, "C4–C5": 1.34, "C1–C6": 1.31, "C5–C6": 1.9}, "bader_charge_e": -2.64, "bader_charges_e": {"C1": -0.12, "C2": -0.54, "C3": -0.56, "C4": -0.12, "C5": -0.63, "C6": -0.68}, "work_function_eV": {"clean": 5.07, "with_it": 5.12}, "d_band_centre_of_the_bonded_atoms_when_clean_eV": -3.52, "largest_move_of_a_slab_atom_Å": 1.03, "wavenumbers_cm-1": "439i 189 234 264 287 301 431 453 490 546 578 622 694 901 1150 1218 1470 1622", "structure_Å": "C1 0.00 0.00 1.60; C2 -1.35 0.01 1.47; C3 -2.03 -1.29 1.30; C4 -1.20 -2.38 1.27; C5 0.11 -2.55 1.08; C6 0.95 -0.84 1.26; Si(s) -2.07 1.50 0.45; Si(s) -3.46 -1.14 -0.01; Pt(s) 0.40 -1.93 -1.19; Si(s) 1.18 -3.88 0.14; Si(s) 2.30 -0.68 -0.03"}}, "notes_on_the_results": {"doubts": ["The top moves an atom of the slab by 1.03 Å, so it doesn't simply lie on the face as that was cut."]}, "run_times": ["a search for a fragment's poses with the learned potential PET-MAD (102 atoms): 601 s on 16 vCPUs (AMD EPYC).", "a search for a step's saddles with the learned potential PET-MAD (102 atoms): 589 s on 16 vCPUs (Intel Xeon).", "rev-vdW-DF2 search for a saddle and its ends in our DFT code, with the learned potential PET-MAD choosing the steps (102 atoms): 1,043 s on 16 vCPUs (Intel Xeon).", "rev-vdW-DF2 relaxation of a slab in our DFT code (96 atoms): 43 s on 16 vCPUs (AMD EPYC).", "rev-vdW-DF2 single point on a slab in our DFT code, with a search for lower electronic states, 3 runs (96 to 102 atoms): 43 to 395 s each on 16 vCPUs (AMD EPYC).", "r²SCAN+rVV10 single point on a slab in our DFT code, with a search for lower electronic states, 2 runs (96 to 102 atoms): 204 to 258 s each on 16 vCPUs (AMD EPYC, Intel Xeon).", "optB88-vdW single point on a slab in our DFT code, with a search for lower electronic states, 2 runs (96 to 102 atoms): 54 to 103 s each on 16 vCPUs (AMD EPYC, Intel Xeon).", "RPBE single point on a slab in our DFT code, with a search for lower electronic states, 2 runs (96 to 102 atoms): 36 to 84 s each on 16 vCPUs (AMD EPYC, Intel Xeon).", "searches for saddles and their ends with a learned potential, and not DFT (102 atoms): 15 s on one shared H100.", "rev-vdW-DF2 force constants of an adsorbate by finite differences in our DFT code (102 atoms): 2,019 s on 16 vCPUs (Intel Xeon)."]}